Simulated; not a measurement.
{"formula": "Ga4SiO8", "space_group": "C2/m", "property": "spin–orbit splittings at the band edges", "method": {"name": "r²SCAN with spin–orbit coupling", "program": "dft", "known_error": "In our tests on 11 semiconductors with no atom heavier than tellurium, r²SCAN's split-off energies were typically 5% under the measured ones (in Carrier and Wei, arXiv:cond-mat/0403409), while its gaps are usually too narrow, and its spin splittings have had only one test against measurement (Sakano et al., arXiv:1205.3005)."}, "notes": ["The bands, and so the gap, were made self-consistent with spin–orbit coupling, with no atom moved.", "The crystal has an inversion, which with time reversal keeps every level twofold, so no band's spins are split.", "Coordinates of k are in the reciprocal axes of the conventional cell.", "The remaining notes are on the crystal's structure and ground state.", "The gap in r²SCAN is typically 20 to 30% too narrow, by our tests."], "structure": {"cell": {"a": 12.292, "b": 2.942, "c": 9.312, "beta": 126.21}, "sites": [["Ga", "4i", 0.2434, 0, 0.6433], ["Ga", "4i", 0.461, 0, 0.2772], ["Si", "2a", 0, 0, 0], ["O", "4i", 0.1157, 0, 0.7032], ["O", "4i", 0.1522, 0, 0.2067], ["O", "4i", 0.3544, 0, 0.5367], ["O", "4i", 0.4447, 0, 0.068]], "relaxed_in": "r²SCAN", "starting_structure": "a calculated one from the Alexandria database"}, "values": {"r²SCAN_gap_without_the_coupling_eV": 3.41, "r²SCAN_gap_with_the_coupling_eV": 3.41, "valence_top_at": "near k = (0.58, 0, −0.3)", "conduction_bottom_at": "Γ", "valence_spin_splitting_meV": 0, "valence_spin_splitting_coefficient_α_eV_Å": 0, "conduction_spin_splitting_meV": 0, "conduction_spin_splitting_coefficient_α_eV_Å": 0}, "ground_state": {"method": "r²SCAN", "program": "dft", "energy_above_hull_meV_per_atom": 65, "magnetic_order": "none"}, "notes_on_the_results": {"notes": ["Without the coupling, neither edge is a threefold level that lies clear of the other bands, so no split-off energy is given."]}, "run_times": {"this_property": ["r²SCAN+SOC single point with band energies (13 atoms, 81 k-points, with a search for the band edges over many further k-points): 79 s on 16 vCPUs (AMD EPYC)."]}}